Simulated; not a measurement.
{"material": "amorphous Hf₀.₉Zn₀.₁O₁.₆₃N₀.₁₈ on GaN", "family": "amorphous insulators on GaN and silicon carbide", "design": {"channel": "GaN", "host": "Hf", "guest": "Zn", "share": 0.1, "nitrogen": 0.1}, "what": "band alignment of amorphous Hf₀.₉Zn₀.₁O₁.₆₃N₀.₁₈ on GaN(0001)", "method": "The line-up is the mean of 10 stacks in r²SCAN, and the insulator's edges are the median of 6 vibrating cells in dielectric-dependent PBE0. All were quenched with the learned potential PET-MAD. The channel's edges are HSE06's, with spin–orbit coupling. The code is our DFT code, but for the channel's lattice and spin–orbit shift and the permittivity, which are VASP's. The interfaces are abrupt, with no interlayer. A stack has a gap if r²SCAN gives it over 0.3 eV at its one k-point. The others are averaged in, and the barriers are unsound if they are the majority. The optical permittivity is from r²SCAN in VASP.", "check_against_measurements": {"summary": "Barriers for holes were compared with 18 photoemission values from three groups, mostly of simple oxides on GaN. A change of insulator within one group's values was 0.63 eV off, against 1.03 eV for predicting no change, but among the metal oxides alone it was hardly better than predicting no change. Barriers for electrons failed the same check (1.6 eV off, no better than no change), and oxynitrides, the interface's own dipole and the other properties are unchecked.", "properties": {"barrier for holes": {"bar": "missed, with an error in a change of 0.63 eV, where 0.5 was allowed and predicting no change gives 1.03", "least_change_taken_as_resolved": "0.65 eV"}}, "failed": {"barrier for electrons": "an error in a change of 1.63 eV, against a bar of 0.50 and 1.60 for predicting no change"}}, "known_limit": "Against 12 measured cases on GaN and SiC, ten of this method's conduction edges were within about 0.8 eV, as often high as low. MgO's was about 3 eV too low, and that of an oxide of Al and Ti 1.5 eV too high. So a change in the barrier for electrons between insulators was no better than predicting none.", "caveats": ["By our own rule, a cell is partly crystallised if its cations' strongest Bragg peak is over half a perfect crystal's. Glassy ones have 0.15 to 0.4 of it, and some lie between.", "The hybrid's gaps of these glasses can miss those of real films by about 2 eV either way. Silica's is 9.9 eV against a measured 8.9 (Afanas'ev and Stesmans, 2000), and MgO's barriers on GaN are 2.3 eV for holes and 0.1 for electrons, against a measured 1.2 and 2.8 (Supardan and colleagues, 2019)."], "against_photoemission": "This very pair wasn't compared. In the check's HfO₂ on GaN, the barrier for holes is 0.31 eV above the median of 2 series of measurements (whose values span 1.3 eV). Nitrogen moves the valence edge, and this design may miss by another amount.", "percent_of_stacks_with_a_gap": 100.0, "channel_gap_ev": 3.154, "values": {"electron_barrier_ev": 1.347, "hole_barrier_ev": 0.615, "insulator_gap_ev": 5.116, "density_g_cm3": 8.818, "optical_permittivity": 4.311}, "standard_errors_of_sampling": {"electron_barrier_ev": 0.081, "hole_barrier_ev": 0.075, "insulator_gap_ev": 0.084, "density_g_cm3": 0.083, "optical_permittivity": 0.05}, "partly_crystallised_but_counted_with_the_rest": {"stacks": "0 of 10", "cells_of_the_glass": "2 of 6"}, "definitions": "The barrier for holes is the channel's valence edge less the insulator's, and that for electrons is the insulator's conduction edge less the channel's. By our own rule, the glass's valence edge passes over one filled level for every 20 anions, which in oxides usually puts it 0.2 to 0.7 eV under the highest, and with nitrogen can put it further. Its conduction edge passes over up to as many empty levels that are spread over fewer than ten atoms.", "run_times": ["r²SCAN and HSE06 on the channel's crystal in our DFT code (4 atoms): 11 s on 16 vCPUs (Intel Xeon).", "melt, quench and vibrations of the glass with PET-MAD, 6 runs (104 atoms): 1,838 to 2,711 s each on 4 vCPUs (AMD EPYC).", "r²SCAN relaxation of the glass in our DFT code, 6 runs (104 atoms): 226 to 675 s each on 16 vCPUs (AMD EPYC, Intel Xeon).", "levels of the glass in our DFT code, once with HSE06 and twice with dielectric-dependent PBE0, 6 runs (104 atoms): 447 to 1,180 s each on 16 vCPUs (AMD EPYC, Intel Xeon).", "melt and quench of the insulator on the channel with PET-MAD, 10 runs (286 atoms): 739 to 1,872 s each on 16 vCPUs (AMD EPYC, Intel Xeon).", "r²SCAN relaxation of the stack in our DFT code, 10 runs (376 atoms): 419 to 1,129 s each on 16 vCPUs (AMD EPYC, Intel Xeon)."]}